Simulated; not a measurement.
{"formula": "Cs2K2SI2", "space_group": "I4/mmm", "property": "relaxed structure and formation energy", "method": {"name": "r²SCAN+rVV10", "program": "dft"}, "notes": ["A learned potential took the relaxation's first steps, and DFT finished it. No distortion of lower symmetry was looked for, except any that an order of spins or orbitals brings, so the crystal may be unstable against one.", "The values with spin–orbit coupling rest on a further run, with no atom moved. All the others leave it out.", "The hull is built from a list of measured and predicted phases of these elements, in the same method. Most of those were relaxed by a learned potential and then loosely by DFT, which in a few left the potential's cell as it was.", "The formation energy is relative to bcc Cs, bcc K, orthorhombic S₈ and solid I₂.", "Our list of phases has no other structure of this formula, so none was compared.", "The gap in r²SCAN+rVV10 is typically 20 to 30% too narrow, by our tests."], "values": {"formation_energy_eV_per_atom": -1.49, "energy_above_hull_meV_per_atom": 84, "cohesive_energy_eV_per_atom": 2.83, "band_gap_eV": 1.89, "gap_is_direct": true, "least_direct_gap_eV": 1.89, "density_g_per_cm3": 3.12, "volume_Å3_per_atom": 47.95, "magnetic_order": "none", "formation_energy_with_spin_orbit_eV_per_atom": -1.483, "band_gap_with_spin_orbit_eV": 1.87, "least_direct_gap_with_spin_orbit_eV": 1.87, "dimensions_of_bonding": 3, "is_polar": false, "nearest_neighbours_Å": {"K–S": 2.93, "Cs–S": 3.25, "K–I": 3.91}, "neighbours": {"Cs": "1 S at 3.25 Å and 5 I (1 at 3.91 and 4 at 4.20 Å) [CsSI₅ octahedron, angles 81 to 99°]", "K": "2 S at 2.93 Å (180° apart) and 4 I at 3.91 Å [KS₂I₄ octahedron, uneven bonds, angles 83 to 97°]", "S": "4 K at 2.93 Å and 2 Cs at 3.25 Å", "I": "4 K at 3.91 Å and 5 Cs (1 at 3.91 and 4 at 4.20 Å)"}, "lowest_mixture_of_other_formulas": [{"formula": "CsI", "space_group": "Pm-3m", "share_of_atoms": 0.571, "formation_energy_eV_per_atom": -1.802, "structure_is_from": "the Materials Project"}, {"formula": "K2S", "space_group": "Fm-3m", "share_of_atoms": 0.429, "formation_energy_eV_per_atom": -1.27, "structure_is_from": "the Materials Project"}], "energy_above_that_mixture_meV_per_atom": 84}, "structure": {"cell": {"a": 5.869, "c": 19.491}, "sites": [["Cs", "4e", 0, 0, 0.1669], ["K", "4c", 0, 0.5, 0], ["S", "2a", 0, 0, 0], ["I", "4e", 0, 0, 0.3677]], "relaxed_in": "r²SCAN+rVV10", "before_relaxation": {"source": "a calculated one from the Alexandria database", "space_group": "I4/mmm", "cell": {"a": 5.974, "c": 20.113}, "sites": [["Cs", "4e", 0, 0, 0.1646], ["K", "4c", 0, 0.5, 0], ["S", "2a", 0, 0, 0], ["I", "4e", 0, 0, 0.3633]]}}, "notes_on_the_results": {"notes": ["No moments survive from a start with parallel spins.", "The band gap is direct, at Γ."], "on_the_method": {"known_error": "On compounds with a large volume per atom in our tests, it missed measured formation enthalpies by 0.06 eV per atom and volumes by 1.7% on average. Its competing phases and elements may have used any of our builds. Put on one zero, their energies agreed within 0.13 meV per atom in nine of ten, but about one magnetic run in fifty ended in another state."}}, "run_times": {"relaxation_and_ground_state": ["The learned potential PET-MAD, first guess at the structure, which DFT may not use (7 atoms): 9 s on 4 vCPUs (AMD EPYC).", "r²SCAN+rVV10 single point, 2 runs (7 atoms): 5 s (25 k-points) and 9 s (32 k-points, spin-polarised) on 4 vCPUs (Intel Xeon).", "r²SCAN+rVV10 relaxation (7 atoms, 32 k-points, 6 steps): 20 s on 4 vCPUs (Intel Xeon).", "r²SCAN+rVV10 relaxation (7 atoms, 147 k-points, 2 steps): 4 s on 16 vCPUs (Intel Xeon).", "r²SCAN+rVV10 single point with band energies, 4 runs (7 atoms, 32 k-points): from 8 s (bands at 6 k-points) to 15 s (bands at 39 k-points) on 4 vCPUs (Intel Xeon), summing to 41 s.", "r²SCAN+rVV10+SOC single point with band energies (7 atoms, 25 k-points, bands at 9 k-points): 5 s on 16 vCPUs (Intel Xeon).", "Together these used 8.0 vCPU-minutes."]}}